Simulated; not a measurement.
{"title": "On amorphous AlF₃, one Al atom takes 3 acac in exchange for the surface's halide", "sort": "ligand exchange", "process": "A model of a step in thermal atomic layer etching. Materials and reagents are varied systematically, so this pair needn't be a known or workable etch.", "surface": "amorphous AlF₃. The reacting atom is one of the top Al atoms, chosen for its low coordination. It starts with 5 F as neighbours, of which 1 F is terminal.", "notation": "Each energy is that of its equation's right side less the left, so it's negative where energy is released. What isn't in square brackets is a gas. acac is acetylacetonate.", "series": [{"series": "On fluorides and fluorinated surfaces, a metal atom takes 3 acac in exchange for the surface's halide", "what_changes": "the surface", "here": "amorphous AlF₃"}, {"series": "On surfaces of AlF₃, a metal atom takes 3 acac in exchange for the surface's halide", "what_changes": "the face or the site", "here": "amorphous AlF₃"}, {"series": "On amorphous AlF₃, one Al atom takes 3 of an anionic ligand in exchange for the surface's halide", "what_changes": "the ligand", "here": "acac"}, {"series": "On amorphous AlF₃, one Al atom takes one acac after another", "what_changes": "their number", "here": 3}, {"series": "On fluorides and fluorinated surfaces, a metal atom takes as many acac as its valence", "what_changes": "the surface", "here": "amorphous AlF₃"}], "method": {"slab": "The slab is the lowest of 16 melts that were quenched within about 25 ps by the learned potential PET-MAD with D3(BJ). Both its sides were relaxed in r²SCAN+rVV10 before its lowest atoms were held. For this record DFT relaxed all but the 46 held atoms of the slab's 104 (Al₂₆F₇₈), in a periodic cell of 11.80 by 11.80 Å at 90° (1.39 nm²) that is 30 Å high.", "dft": "Plane-wave PAW DFT in our DFT code, with a cutoff of 570 eV (around which the plane waves fade out), the Γ point alone, Gaussian smearing of 0.02 eV and a dipole correction. Each gas is one molecule in a box, at the same cutoff. Structures were converged on r²SCAN+rVV10's own forces, to 0.03 eV/Å unless a doubt says otherwise, by our optimiser, in which a learned potential only chooses the next point. Each energy is then a single point with a search for lower electronic states, magnetic ones included. The values in HSE06-D3(BJ), rev-vdW-DF2, RPBE and ωB97M-V are such single points on r²SCAN+rVV10's structures, and not those methods' own minima or saddles. RPBE has no dispersion term, so can put a state that dispersion binds, as it does a large adsorbed molecule, far too high.", "search": "Each changed surface was searched with the potential PET-MAD-S 1.6, learned from r²SCAN without spin, with D3(BJ) added, in 432 to 576 relaxations from random starts, short hot dynamics, ligands placed anew and hops of anions. Only forms in which every ligand is whole and bonded to the reacting atom, and no other metal atom has moved by over 1.6 Å, were counted. Those counts include a deeper search, from new starts and with more moves of anions, for the surface with 2 acac on its Al atom and 2 F fewer, the surface with 3 acac on its Al atom and 3 F fewer and the surface without its Al atom and 3 F. The vacancy was also searched without the limit on moves, which gained 0.1 eV at most. Molecules' shapes and spins were searched with the learned potential OrbMol-v2. DFT relaxed the lowest one or few of each, and its own lowest is given. A lower form may exist."}, "known_errors": ["This sort missed our check against the temperatures at which chlorosilanes and TiCl₄ begin to etch fluoride powders, which tests only an order. Over 17 cases, the energy of an atom's whole removal from one flat face in r²SCAN+rVV10 put 28 of 38 like pairs (74%) in the measured order, where the mark was 75% and chance gives 50%. Those cases rest on seven slabs, and no other ligand or sort of surface was tested.", "A search with twice the effort and another seed led DFT to a form of one of the changed surfaces over 0.1 eV lower in 11 of 46 repeated cases (by up to 1.33 eV). Those repeats were made without any deeper search. On halides, slabs with 1.5 to 2.1 times the atoms changed 12 cases' energies by 0.076 eV on average (2.1% of their mean size), and by at most 0.22. VASP, on the same structures and where it found the same total moments, changed 26 cases' energies by 0.035 eV on average (1.3% of their mean size), and by at most 0.18. A finer k-mesh changed 24 cases' energies by 0.007 eV on average (0.2% of their mean size), and by at most 0.08.", "With two or more ligands on the atom, one search alone can miss a far lower form. ", "Molecules and crystals passed our check of the changes between like cases, against measured or tabulated enthalpies, which include the vibrations that these energies lack. r²SCAN+rVV10's mean errors, with their shares of the enthalpies' mean size, were 0.17 eV (5%) for 19 sublimations of halides, 0.10 eV (9%) for 13 gaseous dimers and adducts, 0.31 eV (33%) for 9 gas reactions that each exchange two to four F for Cl (half of it from InF₃ alone) and 0.33 eV (35%) for 4 reactions that form gaseous acetylacetonates. In the first two groups its values mostly lie above the enthalpies. On r²SCAN+rVV10's structures the four shares were 4, 8, 50 and 52% in HSE06-D3(BJ); 11, 10, 39 and 46% in rev-vdW-DF2; 43, 42, 41 and 53% in RPBE; 4, 5, 35 and 24% in ωB97M-V.", "Energies are electronic ones, extrapolated to no smearing, with no zero-point, thermal or entropy terms and no spin–orbit coupling. They hold for this slab and coverage, and the slab's size wasn't varied for this case.", "These are differences between minima. No barrier was calculated, nor any decomposition of the ligands, and each gas is the one written molecule, though some would condense or form larger ones."], "doubts": ["An amorphous surface has many unlike sites, and this is one site of one small model.", "Some of these results are doubtful; see the notes after them."], "values": [{"quantity": "energy to take up the last ligand from its acid", "definition": "[the surface with 2 acac on its Al atom and 2 F fewer] + Hacac → [the surface with 3 acac on its Al atom and 3 F fewer] + HF", "eV": {"r²SCAN+rVV10": 0.77, "HSE06-D3(BJ)": 0.65, "rev-vdW-DF2": 0.84, "RPBE": 1.68, "ωB97M-V": 0.68}, "agreement": "The 4 methods with dispersion agree on the sign, and span 0.19 eV, or 25% of r²SCAN+rVV10's value. RPBE, without dispersion, has the same sign as r²SCAN+rVV10."}, {"quantity": "energy for the atom to leave with its ligands", "definition": "[the surface with 3 acac on its Al atom and 3 F fewer] → [the surface without its Al atom and 3 F] + Al(acac)₃", "eV": {"r²SCAN+rVV10": 3.45, "HSE06-D3(BJ)": 3.25, "rev-vdW-DF2": 2.81, "RPBE": -0.17, "ωB97M-V": 3.46}, "agreement": "The 4 methods with dispersion agree on the sign, and span 0.65 eV, or 19% of r²SCAN+rVV10's value. RPBE, without dispersion, has the opposite sign to r²SCAN+rVV10."}, {"quantity": "energy for the atom to leave as its plain halide", "definition": "[the starting surface] → [the surface without its Al atom and 3 F] + AlF₃", "eV": {"r²SCAN+rVV10": 4.39, "HSE06-D3(BJ)": 3.93, "rev-vdW-DF2": 3.69, "RPBE": 2.43, "ωB97M-V": 4.2}, "agreement": "The 4 methods with dispersion agree on the sign, and span 0.70 eV, or 16% of r²SCAN+rVV10's value. RPBE, without dispersion, has the same sign as r²SCAN+rVV10."}, {"quantity": "energy of the whole removal from this site", "definition": "[the starting surface] + 3 Hacac → [the surface without its Al atom and 3 F] + Al(acac)₃ + 3 HF", "eV": {"r²SCAN+rVV10": 3.18, "HSE06-D3(BJ)": 2.76, "rev-vdW-DF2": 2.78, "RPBE": 2.22, "ωB97M-V": 2.86}, "agreement": "The 4 methods with dispersion agree on the sign, and span 0.42 eV, or 13% of r²SCAN+rVV10's value. RPBE, without dispersion, has the same sign as r²SCAN+rVV10."}, {"quantity": "energy to take up the last ligand from another reagent", "definition": "[the surface with 2 acac on its Al atom and 2 F fewer] + Sn(acac)₂ → [the surface with 3 acac on its Al atom and 3 F fewer] + SnF(acac)", "eV": {"r²SCAN+rVV10": 0.54, "HSE06-D3(BJ)": 0.43, "rev-vdW-DF2": 0.58, "RPBE": 1.11, "ωB97M-V": 0.53}, "agreement": "The 4 methods with dispersion agree on the sign, and span 0.15 eV, or 28% of r²SCAN+rVV10's value. RPBE, without dispersion, has the same sign as r²SCAN+rVV10."}, {"quantity": "energy of the whole removal from this site by that reagent", "definition": "[the starting surface] + 3 Sn(acac)₂ → [the surface without its Al atom and 3 F] + Al(acac)₃ + 3 SnF(acac)", "eV": {"r²SCAN+rVV10": 2.49, "HSE06-D3(BJ)": 2.07, "rev-vdW-DF2": 2.0, "RPBE": 0.52, "ωB97M-V": 2.42}, "agreement": "The 4 methods with dispersion agree on the sign, and span 0.49 eV, or 20% of r²SCAN+rVV10's value. RPBE, without dispersion, has the same sign as r²SCAN+rVV10."}], "notes": ["With 2 acac, 1 of the surface's own F has gone to a new site, and that state's energy includes this, on which the methods can differ much.", "In the search for the surface with 3 acac on its Al atom and 3 F fewer, the learned potential met a form 0.66 eV below its own lowest, in which a ligand was no longer bonded to the reacting atom, and which DFT didn't calculate (DFT met a form 0.28 eV lower in which a ligand was no longer bonded to the reacting atom). That form was passed over, so the state may be metastable.", "With 3 acac, 1 of the surface's own F has gone to a new site, and that state's energy includes this, on which the methods can differ much."], "states": {"about": "All of these are r²SCAN+rVV10's, unless a key names another method. An atom's number is its place in the cell, and a bonded neighbour is any atom within about 1.3 times the sum of the covalent radii. A slab's gap and edges are those of the whole thin slab at its k-points, surface states and underside included, so they aren't the material's own. Where a molecule has no bound empty level, its LUMO is a state of its box. The dipole is the whole cell's, and is positive where its positive end is on top. Numbers differ from state to state. Positions are those of the reacting atom, its ligands and their bonded neighbours, or of the atoms around a vacancy, with the vacuum along +z.", "each": [{"state": "the starting surface", "formula": "Al₂₆F₇₈", "bonded_neighbours_Å": {"Al17": "F99 1.64, F79 1.80, F37 1.80, F102 1.83, F95 1.86"}, "bonds_that_tie_it_to_the_surface_Å": {"Al17": [1.8, 1.8, 1.83, 1.86]}, "bader_charges_e": {"Al17": 2.64}, "gap_eV": {"r²SCAN+rVV10": 6.56, "HSE06-D3(BJ)": 7.94}, "band_edges_from_the_vacuum_eV": {"r²SCAN+rVV10": {"highest_filled": -9.36, "lowest_empty": -2.8}, "HSE06-D3(BJ)": {"highest_filled": -10.57, "lowest_empty": -2.63}}, "dipole_e_Å": 0.62, "positions_Å": "Al17 8.90 16.93 15.01; F37 7.12 16.92 14.73; F79 10.69 17.07 14.83; F95 8.91 18.77 14.82; F99 8.87 16.38 16.55; F102 8.98 15.66 13.69"}, {"state": "the surface with 2 acac on its Al atom and 2 F fewer", "formula": "Al₂₆C₁₀H₁₄O₄F₇₆", "other_starts_relaxed_by_dft_lie_higher_by_eV": [0.0, 0.37, 0.52], "bonded_neighbours_Å": {"Al17": "F37 1.77, F100 1.78, O123 1.79, O117 1.83, O103 1.88"}, "bonds_that_tie_it_to_the_surface_Å": {"Al17": [1.77, 1.78]}, "ligands'_bonds_to_metal_atoms_Å": ["acac: O103–Al10 2.06, O103–Al17 1.88, O109–Al14 1.85", "acac: O117–Al17 1.83, O123–Al17 1.79"], "rise_from_its_starting_place_Å": 0.15, "bader_charges_e": {"Al17": 2.62, "O103": -1.42, "O109": -1.34, "O117": -1.35, "O123": -1.36, "sum over the ligands": -1.66}, "gap_eV": {"r²SCAN+rVV10": 3.48, "HSE06-D3(BJ)": 4.34}, "dipole_e_Å": 2.45}, {"state": "the surface with 3 acac on its Al atom and 3 F fewer", "formula": "Al₂₆C₁₅H₂₁O₆F₇₅", "other_starts_relaxed_by_dft_lie_higher_by_eV": [0.32, 0.32], "bonded_neighbours_Å": {"Al17": "F37 1.81, F97 1.83, O116 1.84, O122 1.89, O130 1.90, O102 1.97"}, "bonds_that_tie_it_to_the_surface_Å": {"Al17": [1.81, 1.83]}, "ligands'_bonds_to_metal_atoms_Å": ["acac: O102–Al17 1.97, O108–Al4 1.84", "acac: O116–Al17 1.84, O122–Al17 1.89", "acac: O130–Al17 1.90, O136–Al14 1.80"], "rise_from_its_starting_place_Å": 0.35, "bader_charges_e": {"Al17": 2.63, "O102": -1.34, "O108": -1.38, "O116": -1.36, "O122": -1.32, "O130": -1.35, "O136": -1.37, "sum over the ligands": -2.52}, "gap_eV": {"r²SCAN+rVV10": 3.44, "HSE06-D3(BJ)": 4.28}, "band_edges_from_the_vacuum_eV": {"r²SCAN+rVV10": {"highest_filled": -5.85, "lowest_empty": -2.41}, "HSE06-D3(BJ)": {"highest_filled": -6.32, "lowest_empty": -2.04}}, "dipole_e_Å": 2.3, "positions_Å": "Al4 5.50 20.77 13.71; Al14 8.83 19.82 13.33; Al17 8.11 15.79 15.36; F37 7.13 16.26 13.91; F97 8.96 14.88 14.03; O102 7.07 17.34 16.01; C103 6.70 17.74 17.17; C104 7.12 16.92 18.35; C105 5.94 18.89 17.40; C106 5.52 19.84 16.48; C107 4.70 21.01 16.93; O108 5.82 19.77 15.22; H109 8.21 16.84 18.37; H110 6.73 15.91 18.25; H111 6.77 17.35 19.29; H112 5.66 19.07 18.43; H113 5.15 21.94 16.57; H114 4.60 21.04 18.01; H115 3.70 20.94 16.48; O116 8.95 14.92 16.75; C117 8.65 13.87 17.42; C118 9.73 13.34 18.30; C119 7.39 13.27 17.37; C120 6.39 13.78 16.53; C121 5.00 13.25 16.61; O122 6.60 14.71 15.70; H123 9.40 12.47 18.88; H124 10.06 14.12 18.98; H125 10.58 13.06 17.68; H126 7.18 12.43 18.01; H127 4.80 12.77 17.57; H128 4.86 12.50 15.82; H129 4.28 14.05 16.43; O130 9.56 17.01 15.35; C131 10.44 17.41 16.21; C132 11.34 16.41 16.88; C133 10.64 18.76 16.52; C134 9.97 19.86 15.97; C135 10.38 21.23 16.40; O136 9.03 19.75 15.11; H137 10.99 16.23 17.90; H138 12.36 16.80 16.93; H139 11.34 15.46 16.35; H140 11.44 18.98 17.20; H141 9.68 21.98 16.04; H142 11.38 21.43 15.99; H143 10.48 21.29 17.49"}, {"state": "Hacac", "formula": "C₅H₈O₂", "bonded_neighbours_Å": {"H1": "O8 1.03"}, "bader_charges_e": {"H1": 0.65, "O8": -1.2}}, {"state": "HF", "formula": "HF", "bonded_neighbours_Å": {"H1": "F2 0.92"}, "bader_charges_e": {"H1": 0.72, "F2": -0.72}}, {"state": "the surface without its Al atom and 3 F", "formula": "Al₂₅F₇₅", "other_starts_relaxed_by_dft_lie_higher_by_eV": [0.28, 0.29, 0.43, 0.45, 0.72], "bonded_neighbours_Å": {"F36": "Al21 1.72, Al14 1.96", "F92": "Al14 1.66", "Al10": "F100 1.73, F44 1.73, F66 1.75, F70 1.76, F59 1.83", "Al14": "F92 1.66, F35 1.85, F45 1.86, F66 1.86, F89 1.87, F36 1.96", "Al21": "F26 1.71, F36 1.72, F37 1.75, F42 1.80, F75 1.82", "Al23": "F76 1.71, F97 1.73, F59 1.74, F96 1.76, F34 1.80", "F96": "Al23 1.76, Al16 1.88", "Al16": "F30 1.63, F87 1.76, F88 1.80, F81 1.87, F96 1.88"}, "gap_eV": {"r²SCAN+rVV10": 6.15, "HSE06-D3(BJ)": 7.52}, "dipole_e_Å": 0.1, "positions_Å": "Al10 11.56 5.80 13.32; Al14 8.76 7.96 13.40; Al16 12.35 1.02 14.53; Al21 5.82 6.28 13.56; Al23 10.15 2.70 12.50; F36 7.53 6.43 13.46; F92 8.89 7.92 15.05; F96 10.89 2.07 13.97"}, {"state": "Al(acac)₃", "formula": "AlC₁₅H₂₁O₆", "bonded_neighbours_Å": {"Al1": "O8 1.88, O2 1.88, O36 1.88, O16 1.88, O30 1.88, O22 1.88"}, "bader_charges_e": {"Al1": 2.62, "O2": -1.32, "O8": -1.32, "O16": -1.32, "O22": -1.32, "O30": -1.32, "O36": -1.32}, "homo_lumo_gap_eV": {"r²SCAN+rVV10": 3.59, "HSE06-D3(BJ)": 4.42}, "positions_Å": "Al1 10.84 9.76 11.18; O2 11.13 9.95 13.03; C3 12.07 9.47 13.73; C4 12.01 9.80 15.20; C5 13.12 8.70 13.23; C6 13.22 8.37 11.87; C7 14.37 7.53 11.39; O8 12.39 8.73 10.98; H9 12.02 10.88 15.32; H10 12.83 9.36 15.76; H11 11.06 9.44 15.60; H12 13.87 8.33 13.91; H13 13.98 6.63 10.92; H14 15.05 7.25 12.19; H15 14.91 8.08 10.62; O16 9.86 8.18 11.48; C17 8.62 8.04 11.68; C18 8.15 6.63 11.88; C19 7.70 9.10 11.73; C20 8.09 10.43 11.56; C21 7.06 11.53 11.63; O22 9.28 10.81 11.35; H23 8.40 6.05 10.99; H24 7.08 6.57 12.06; H25 8.69 6.19 12.71; H26 6.66 8.88 11.91; H27 7.09 12.09 10.70; H28 7.34 12.22 12.43; H29 6.06 11.15 11.80; O30 10.51 9.58 9.33; C31 10.87 10.33 8.38; C32 10.44 9.91 7.01; C33 11.63 11.50 8.55; C34 12.07 11.94 9.80; C35 12.88 13.19 9.92; O36 11.83 11.34 10.89; H37 9.35 9.84 6.99; H38 10.82 8.91 6.81; H39 10.77 10.59 6.24; H40 11.89 12.08 7.67; H41 12.35 13.90 10.56; H42 13.08 13.66 8.95; H43 13.83 12.96 10.41"}, {"state": "AlF₃", "formula": "AlF₃", "bonded_neighbours_Å": {"Al1": "F4 1.63, F3 1.63, F2 1.63"}, "bader_charges_e": {"Al1": 2.6, "F4": -0.87}}, {"state": "Sn(acac)₂", "formula": "SnC₁₀H₁₄O₄", "bonded_neighbours_Å": {"Sn1": "O8 2.15, O22 2.15, O2 2.26, O16 2.26"}, "bader_charges_e": {"Sn1": 1.45, "O22": -1.25}}, {"state": "SnF(acac)", "formula": "SnC₅H₇O₂F", "bonded_neighbours_Å": {"Sn1": "F2 1.96, O9 2.13, O3 2.13"}, "bader_charges_e": {"Sn1": 1.44, "F2": -0.76, "O9": -1.25}}]}, "notes_on_the_results": {"doubts": ["In the surface with 2 acac on its Al atom and 2 F fewer the ligands come within 2.6 Å of their periodic images, so its energy is that of a crowded layer.", "In the surface with 3 acac on its Al atom and 3 F fewer the ligands come within 2.5 Å of their periodic images, so its energy is that of a crowded layer."]}, "run_times": ["r²SCAN+rVV10 relaxation in our DFT code, with the learned potential PET-MAD choosing the steps, 20 runs (100 to 143 atoms): 39 to 467 s each on 16 vCPUs (AMD EPYC, Intel Xeon).", "r²SCAN+rVV10 single point in our DFT code, with a search for lower electronic states, 20 runs (100 to 143 atoms): 46 to 218 s each on 16 vCPUs (AMD EPYC, Intel Xeon, Intel Xeon Platinum 8259CL).", "search for low forms with the learned potential PET-MAD and D3(BJ), 7 runs (100 to 143 atoms): 1,749 to 6,933 s each on 16 vCPUs (AMD EPYC, Intel Xeon).", "search for low forms with the learned potential PET-MAD and D3(BJ), 4 runs (100 to 104 atoms): 1,318 to 2,254 s each on 32 vCPUs (AMD EPYC).", "rev-vdW-DF2 single point in our DFT code, with a search for lower electronic states, 5 runs (100 to 143 atoms): 31 to 148 s each on 16 vCPUs (AMD EPYC, Intel Xeon).", "RPBE single point in our DFT code, with a search for lower electronic states, 5 runs (100 to 143 atoms): 21 to 107 s each on 16 vCPUs (AMD EPYC, Intel Xeon).", "HSE06-D3(BJ) single point in our DFT code, with a search for lower electronic states, 2 runs (100 to 104 atoms): 11 s each on one H200.", "ωB97M-V single point in our DFT code, with a search for lower electronic states, 2 runs (100 to 104 atoms): 31 to 33 s each on one H200.", "HSE06-D3(BJ) single point in our DFT code, with a search for lower electronic states, 2 runs (130 to 143 atoms): 257 to 780 s each on 16 vCPUs (AMD EPYC, Intel Xeon).", "ωB97M-V single point in our DFT code, with a search for lower electronic states, 2 runs (130 to 143 atoms): 892 to 1,130 s each on 16 vCPUs (Intel Xeon).", "search for a molecule's low forms with the learned potential OrbMol-v2, 6 runs (2 to 43 atoms): 16 to 1,112 s each on 8 vCPUs (AMD EPYC).", "r²SCAN+rVV10 relaxation of a molecule in our DFT code, with the learned potential OrbMol-v2 choosing the steps, 6 runs (2 to 43 atoms): 12 to 823 s each on 16 vCPUs (AMD EPYC).", "r²SCAN+rVV10 single point of a molecule in our DFT code, with a search for lower electronic states, 4 runs (2 to 16 atoms): 29 to 53 s each on 8 vCPUs (AMD EPYC).", "rev-vdW-DF2 single point of a molecule in our DFT code, with a search for lower electronic states, 4 runs (2 to 16 atoms): 18 to 34 s each on 8 vCPUs (AMD EPYC).", "RPBE single point of a molecule in our DFT code, with a search for lower electronic states, 4 runs (2 to 16 atoms): 9 to 20 s each on 8 vCPUs (AMD EPYC).", "HSE06-D3(BJ) single point of a molecule in our DFT code, with a search for lower electronic states, 3 runs (15 to 29 atoms): 13 to 19 s each on one H200.", "ωB97M-V single point of a molecule in our DFT code, with a search for lower electronic states, 4 runs (15 to 43 atoms): 21 to 31 s each on one H200.", "HSE06-D3(BJ) single point of a molecule in our DFT code, with a search for lower electronic states, 2 runs (2 to 4 atoms): 19 to 20 s each on 8 vCPUs (AMD EPYC).", "ωB97M-V single point of a molecule in our DFT code, with a search for lower electronic states, 2 runs (2 to 4 atoms): 63 to 66 s each on 8 vCPUs (AMD EPYC).", "HSE06-D3(BJ) single point in our DFT code, with a search for lower electronic states (100 atoms): 17 s on one H100.", "ωB97M-V single point in our DFT code, with a search for lower electronic states (100 atoms): 36 s on one H100.", "r²SCAN+rVV10 single point of a molecule in our DFT code, with a search for lower electronic states, 2 runs (29 to 43 atoms): 47 to 74 s each on 16 vCPUs (AMD EPYC).", "rev-vdW-DF2 single point of a molecule in our DFT code, with a search for lower electronic states, 2 runs (29 to 43 atoms): 32 to 47 s each on 16 vCPUs (AMD EPYC).", "RPBE single point of a molecule in our DFT code, with a search for lower electronic states, 2 runs (29 to 43 atoms): 17 to 28 s each on 16 vCPUs (AMD EPYC).", "HSE06-D3(BJ) single point of a molecule in our DFT code, with a search for lower electronic states (43 atoms): 22 s on one H100."]}